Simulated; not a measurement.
{"formula": "MnBPO4(OH)2", "space_group": "P3_221", "property": "relaxed structure and formation energy", "method": {"name": "r²SCAN+U (U = 1.7 eV on Mn)", "program": "dft", "known_error": "On oxides and halides with a U in our tests, it missed measured formation enthalpies by 0.03 eV per atom and volumes by 1% on average. Its competing phases and elements may have used any of our builds. Put on one zero, their energies agreed within 0.13 meV per atom in nine of ten, but about one magnetic run in fifty ended in another state."}, "notes": ["The hull is built from a list of measured and predicted phases of these elements, in the same method. Most of those were relaxed by a learned potential and then loosely by DFT, which in a few left the potential's cell as it was.", "The energies of the metals with a U, and of O₂, F₂ and Cl₂, each have a shift that is fitted to measured formation enthalpies.", "A label such as Mn1 counts that element's sites, in the structure's order.", "Our list of phases has no other structure of this formula, so none was compared.", "In our tests on oxides of divalent Mn or Ni, the gap in r²SCAN with a U was mostly too narrow, by up to 1.8 eV.", "r²SCAN+U can choose the wrong magnetic order, or give one to a crystal that really has none."], "values": {"formation_energy_eV_per_atom": -2.149, "energy_above_hull_meV_per_atom": 0, "band_gap_eV": 4.75, "gap_is_direct": false, "least_direct_gap_eV": 4.89, "density_g_per_cm3": 3.03, "volume_Å3_per_atom": 9.7, "magnetic_order": "ferrimagnetic", "kind_of_order_is_decided_in_this_method": true, "net_moment_μB_per_formula_unit": 0.0, "dimensions_of_bonding": 3, "is_polar": false, "nearest_neighbours_Å": {"H–O": 0.97, "B–O": 1.45, "P–O": 1.52, "Mn–O": 2.15}, "neighbours": {"Mn1 and Mn2": "6 O at 2.15 to 2.23 Å", "H1": "1 O at 0.97 Å, facing 1 O at 2.03 Å (O–H···O 160°)", "H2": "1 O at 0.97 Å, facing 1 O at 1.82 Å (O–H···O 149°)", "B": "4 O (1 at 1.45, 2 at 1.46 and 1 at 1.49 Å)", "P": "4 O at 1.52 to 1.56 Å", "O1 and O3": "1 P at 1.52 to 1.53 Å and 2 Mn at 2.19 to 2.23 Å", "O2 and O6": "1 B at 1.46 to 1.49 Å and 1 P at 1.55 to 1.56 Å (B–O–P 129 to 133°)", "O4 and O5": "1 H at 0.97 Å, 1 B at 1.45 to 1.46 Å and 1 Mn at 2.15 to 2.22 Å (B–O–Mn 128 to 130°)"}, "shortest_distances_of_other_pairs_Å": {"Mn–Mn": 3.32}, "lowest_mixture_of_other_formulas": [{"formula": "Mn2P2O7", "space_group": "C2/m", "share_of_atoms": 0.483, "formation_energy_eV_per_atom": -2.459}, {"formula": "H3BO3", "space_group": "P3_2", "share_of_atoms": 0.351, "formation_energy_eV_per_atom": -1.673, "structure_is_from": "the Materials Project"}, {"formula": "MnB12O14(OH)10", "space_group": "P2_1/c", "share_of_atoms": 0.147, "formation_energy_eV_per_atom": -2.158}, {"formula": "BPO4", "space_group": "I-4", "share_of_atoms": 0.019, "formation_energy_eV_per_atom": -2.579, "structure_is_from": "the Materials Project"}], "energy_above_that_mixture_meV_per_atom": -9}, "structure": {"cell": {"a": 7.559, "c": 12.937}, "sites": [["Mn", "3a", 0.123, 0, "2/3"], ["Mn", "3b", 0.2557, 0, "1/6"], ["H", "6c", 0.024, 0.6262, 0.733], ["H", "6c", 0.285, 0.5995, 0.9291], ["B", "6c", 0.2404, 0.5483, 0.4621], ["P", "6c", 0.0881, 0.3334, 0.0986], ["O", "6c", 0.0137, 0.2248, 0.6657], ["O", "6c", 0.0453, 0.4571, 0.5173], ["O", "6c", 0.0773, 0.8658, 0.5101], ["O", "6c", 0.1544, 0.7507, 0.7249], ["O", "6c", 0.2087, 0.5852, 0.8659], ["O", "6c", 0.2454, 0.7146, 0.3975]], "relaxed_in": "r²SCAN+U (U = 1.7 eV on Mn)", "before_relaxation": {"source": "a measured one from the Crystallography Open Database", "space_group": "P3_221", "cell": {"a": 7.575, "c": 12.927}, "sites": [["Mn", "3a", 0.1264, 0, "2/3"], ["Mn", "3b", 0.2525, 0, "1/6"], ["H", "6c", 0.083, 0.673, 0.7147], ["H", "6c", 0.252, 0.586, 0.908], ["B", "6c", 0.2452, 0.5565, 0.4608], ["P", "6c", 0.0815, 0.33, 0.098], ["O", "6c", 0.0181, 0.2254, 0.6661], ["O", "6c", 0.053, 0.462, 0.5206], ["O", "6c", 0.0837, 0.8735, 0.5105], ["O", "6c", 0.163, 0.7528, 0.723], ["O", "6c", 0.2137, 0.5767, 0.8612], ["O", "6c", 0.2439, 0.7201, 0.3969]]}}, "measured": ["The calculation began from the structure of COD 4332750 (Huang et al., Inorganic Chemistry, 2006, doi:10.1021/ic0607991)."], "notes_on_the_results": {"notes": ["DFT reaches this structure both by itself and after a learned potential has taken the relaxation's first steps. No distortion of lower symmetry was looked for, except any that an order of spins or orbitals brings, so the crystal may be unstable against one.", "Through its 6 O, each Mn shares edges with 2 Mn, and corners with 2 B and 4 P. Through its 4 O, B shares corners with 2 Mn and 2 P. Through its 4 O, P shares corners with 4 Mn and 2 B.", "The formation energy is relative to Mn's fitted energy, H₂ molecules, α-rhombohedral B, black P (measured enthalpies usually start from red P or else from white P, which lies higher) and O₂'s fitted energy.", "The relaxed crystal is itself among the listed phases, one from the Materials Project, and the Materials Project or the COD lists a sample in its space group.", "Its opposed Mn moments are equal, as in an antiferromagnet, and it counts as ferrimagnetic only because no symmetry relates their sites.", "Occupations of the d shells' natural orbitals, out of 1 for each spin, with U = 1.7 eV on Mn: Mn1, majority 1.00 × 3, 0.99 × 2 and minority 0.08, 0.07, 0.03, 0.02 × 2; Mn2, majority 1.00 × 3, 0.99 × 2 and minority 0.07 × 2, 0.02 × 3.", "The band gap runs from the top of the valence bands at H in the spin of the positive moments to the bottom of the conduction bands at Γ in the other. The least direct gap within one spin lies at Γ."]}, "run_times": {"relaxation_and_ground_state": ["The learned potential PET-OMat, first guess at the structure, which DFT may not use (66 atoms): 19 s on 4 vCPUs (AMD EPYC).", "r²SCAN+U single point, 22 runs (spin-polarised): from 15 s (66 atoms, 18 k-points, light settings) to 5.2 min (132 atoms, 36 k-points) on 16 vCPUs (Intel Xeon), summing to 19 min.", "r²SCAN+U relaxation, 2 runs (66 atoms, 18 k-points, spin-polarised): 48 s (6 steps) and 63 s (9 steps) on 16 vCPUs (Intel Xeon).", "r²SCAN+U single point with band energies, 2 runs (66 atoms, 72 k-points, spin-polarised): 40 s (bands at 8 k-points) and 97 s (bands at 25 k-points) on 16 vCPUs (Intel Xeon).", "Together these used 6.2 vCPU-hours."]}}